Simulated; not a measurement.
{"formula": "Ba8Ga7", "space_group": "P2_13", "property": "orbital make-up of the electronic states", "method": {"name": "r²SCAN, with Löwdin's projections of the states", "program": "our DFT code", "known_error": "In our tests on 61 crystals, our DFT code and VASP agreed within 0.05 eV on a centre and 1 point on a share nine times in ten, but another choice of orbitals often changes a share by 10 to 60% of itself, and typically moves a centre by 0.1 eV, or by 0.3 for an early metal's d and 0.7 for a metal's p."}, "notes": ["Our DFT code projects the states on free atoms' orbitals, made orthogonal by Löwdin's method, and our own script averages over energy, so counts and shares are approximate.", "A shell's centre is the mean energy of the middle 80% of its filled states, over all its element's atoms, and its marks are the means around their 10% and 90% points. Its count includes its share of the bonds, so a formally empty shell has one too.", "Energies are from the valence-band top, and states are counted down to −17 eV. A shell may have gaps between its marks, so its centre is a mean and needn't be a level. Weight in a distant band can pull a mark far out, and the centre too.", "The shares of the highest filled and the lowest empty state are means over any states that are degenerate with them. Those within 0.3 eV can differ, since a flatter band nearby can outweigh that state.", "The rest of the states lies in shells that aren't named, such as most elements' outer s, or in no orbital, as between the atoms. Most metals' empty p shells aren't projected on, so their neighbours' counts and shares take in part of that weight.", "The empty d shell of Ba is projected on for the shares, and not for the counts.", "The d shell of Ba is wide enough to take in part of the neighbours' states, so its weight in the filled states can be too high.", "These states are calculated without spin–orbit coupling, which would split Ba 5p.", "The remaining notes are on the crystal's structure and ground state.", "r²SCAN can choose the wrong magnetic order, or give one to a crystal that really has none."], "caution": "The crystal's structure or ground state is in some doubt; see the notes after the results.", "structure": {"cell": {"a": 13.018}, "sites": [["Ba", "4a", 0.0615, 0.0615, 0.0615], ["Ba", "4a", 0.4377, 0.4377, 0.4377], ["Ba", "12b", 0.0455, 0.7503, 0.1938], ["Ba", "12b", 0.0459, 0.7698, 0.6891], ["Ga", "4a", 0.8191, 0.8191, 0.8191], ["Ga", "12b", 0.0067, 0.832, 0.4385], ["Ga", "12b", 0.0119, 0.326, 0.5567]], "relaxed_in": "r²SCAN", "starting_structure": "a calculated one from the Materials Project"}, "values": {"filled_shells": {"Ba 5p": {"electrons_per_atom": 6.0, "centre_eV": -14.29, "lower_mark_eV": -14.6, "upper_mark_eV": -14.0}, "Ga 4s": {"electrons_per_atom": 1.4, "centre_eV": -5.47, "lower_mark_eV": -8.3, "upper_mark_eV": -3.1}, "Ga 4p": {"electrons_per_atom": 2.8, "centre_eV": -1.58, "lower_mark_eV": -6.8, "upper_mark_eV": -0.4}}, "shares_within_0.3_eV_of_the_valence_band_top_percent": {"Ga 4p": 46, "Ba 5d": 43, "Ga 4s": 2, "the rest": 10}, "shares_within_0.3_eV_of_the_conduction_band_bottom_percent": {"Ba 5d": 63, "Ga 4p": 24, "Ga 4s": 2, "the rest": 11}, "shares_of_the_highest_filled_state_percent": {"Ga 4p": 47, "Ba 5d": 42, "Ga 4s": 2, "the rest": 10}, "shares_of_the_lowest_empty_state_percent": {"Ba 5d": 63, "Ga 4p": 19, "Ga 4s": 2, "the rest": 16}}, "ground_state": {"method": "r²SCAN", "program": "our DFT code", "energy_above_hull_meV_per_atom": 0, "magnetic_order": "antiferromagnetic"}, "notes_on_the_results": {"notes": ["The highest energy at which Ba 5p holds most of the states is −13.96 eV, and the next band begins 5.50 eV above that.", "The remaining notes are on the crystal's structure and ground state.", "In its magnetic order, a distortion shifts atoms by up to 0.04 Å, which is averaged out in the structure that is given.", "In r²SCAN, a gap as narrow as this crystal's is often half the real one, or less."]}, "run_times": {"this_property": ["Our DFT code, r²SCAN single point with density of states, 2 runs (60 atoms, 3×3×3 k-mesh, 5×5×5 k-mesh for the density of states, spin-polarised): 82 to 86 min each on 16 vCPUs (AMD EPYC).", "Of these, the runs added for the analysis of the shells (methods run: r²SCAN) used 22 vCPU-hours.", "Of these, the runs added for the analysis of the band edges (methods run: r²SCAN) used 23 vCPU-hours.", "A calculation may also rest on runs that weren't added for it."]}}